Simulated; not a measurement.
{"formula": "Ni5O8", "space_group": "C2/m", "property": "magnetic ground state among collinear orders", "method": {"name": "r²SCAN+U (U = 2.4 eV on Ni)", "program": "dft", "known_error": "On oxides and halides with a U in our tests, it told rightly whether a magnet has a net moment or is an antiferromagnet in 158 of 184, missed measured ordered moments by 0.3 μB on average, and gave an order to 10 of 11 that really have none."}, "notes": ["The moments are spins alone, and a site's is that within a sphere whose radius is about 0.4 of its atom's shortest bond.", "A label such as Ni3 counts that element's sites, in the structure's order.", "In our tests on oxides of divalent Mn or Ni, the gap in r²SCAN with a U was mostly too narrow, by up to 1.8 eV."], "caution": "Some of these results are doubtful; see the notes after them.", "structure": {"cell": {"a": 9.287, "b": 5.593, "c": 4.774, "beta": 97.24}, "sites": [["Ni", "2a", 0, 0, 0], ["Ni", "4h", 0, 0.252, 0.5], ["Ni", "4i", 0.2908, 0, 0.9367], ["O", "4i", 0.1034, 0, 0.354], ["O", "4i", 0.3897, 0, 0.6069], ["O", "8j", 0.1165, 0.2285, 0.8511]], "relaxed_in": "r²SCAN+U (U = 2.4 eV on Ni)", "starting_structure": "a guess, made by putting other elements into another crystal's structure, and relaxing or resizing it with learned potentials"}, "values": {"magnetic_order": "antiferromagnetic", "kind_of_order_is_decided_in_this_method": true, "net_moment_μB_per_formula_unit": 0.0, "site_moments_μB": {"Ni3": [1.62, -1.62], "O2": [0.06, -0.06]}, "list_of_orders": [{"order": "the ground state's order (spins opposed in all of the Ni3–Ni3 pairs at 2.98 Å, all at 3.86 Å and none at 4.77 Å)", "energy_meV_per_magnetic_atom": -13.8}, {"order": "spins opposed in all of the Ni3–Ni3 pairs at 2.98 Å, all at 3.86 Å and all at 4.77 Å", "energy_meV_per_magnetic_atom": -11.2}, {"order": "spins opposed in all of the Ni3–Ni3 pairs at 2.98 Å, none at 3.86 Å and all at 4.77 Å", "energy_meV_per_magnetic_atom": -9.5}, {"order": "spins opposed in half of the Ni3–Ni3 pairs at 2.98 Å, all at 3.86 Å and none at 4.77 Å", "energy_meV_per_magnetic_atom": -8.3}, {"order": "parallel spins", "energy_meV_per_magnetic_atom": 0}]}, "ground_state": {"method": "r²SCAN+U", "program": "dft", "energy_above_hull_meV_per_atom": 83}, "notes_on_the_results": {"notes": ["By their coarse meshes of k-points, the list's energies can be several meV off.", "Spins are opposed in all of the Ni3–Ni3 pairs at 2.98 Å and in all at 3.86 Å. The spins form alternating (110) layers, 2.0 to 2.8 Å apart.", "This is the lowest state found from 13 collinear starts. The list's distances and energies, per magnetic atom, are from rougher runs with fewer k-points, on the structure relaxed from parallel spins. With the two compared states relaxed and with the full k-points, this state lies 14.2 meV per magnetic atom below parallel spins. The list leaves out further states, from −7.8 up. The atoms that count as magnetic here are 2/5 of the Ni."]}}